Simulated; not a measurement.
{"formula": "Li2UHf2Se6", "space_group": "C2/m", "property": "magnetic ground state among collinear orders", "method": {"name": "r²SCAN", "program": "dft", "known_error": "On compounds of Ce, Yb and the actinides in our tests, it told rightly whether a magnet has a net moment or is an antiferromagnet in 29 of 41, and gave moments to 30 of 43 that have no magnetic order. Its competing phases and elements may have used any of our builds. Put on one zero, their energies agreed within 0.13 meV per atom in nine of ten, but about one magnetic run in fifty ended in another state."}, "notes": ["The moments are spins alone, and a site's is that within a sphere whose radius is about 0.4 of its atom's shortest bond.", "The values with spin–orbit coupling rest on a further run, with no atom moved and the spins started along c. All the others leave it out. A small change in an actinide's spin doesn't show that the coupling matters little.", "The polarisation is averaged over about 0.1 eV.", "A partly filled 5f shell has several states in r²SCAN, and a calculation can end in one that is up to 0.1 eV per atom above the lowest, with another gap and another ranking of the magnetic orders. In our tests, r²SCAN's volumes for metals with moments on uranium ran from 4% too small to 7% too large.", "The moments on uranium are the spins alone, without the orbital moment, which opposes the spin and is usually as large or larger. The real moments on uranium, and their order, may be quite different, and in many such metals they vanish.", "DFT can miss strong correlation in the 5f bands of uranium, so the real states at the Fermi level may be quite different.", "r²SCAN can give a metal moments that are too large, or that the real one lacks, and can choose the wrong order."], "caution": "Some of these results are doubtful; see the notes after them.", "values": {"magnetic_order": "ferromagnetic", "kind_of_order_is_decided_in_this_method": false, "net_moment_μB_per_formula_unit": 3.4, "magnetisation_T": 0.15, "site_moments_μB": {"U": 2.47, "Hf": 0.15}, "spin_polarisation_at_fermi_level_percent": 7, "with_spin_orbit": {"sizes_of_spin_moments_μB": {"U": 2.33, "Hf": 0.2}, "net_spin_moment_μB_per_formula_unit": 3.49}, "without_it_on_the_same_k_points": {"sizes_of_spin_moments_μB": {"U": 2.48, "Hf": 0.2}, "net_spin_moment_μB_per_formula_unit": 3.63}, "list_of_orders_from_another_structure_or_filling": [{"order": "spins opposed in all of the U–U pairs at 6.71 Å, half at 6.77 Å and none at 6.89 Å", "energy_meV_per_magnetic_atom": -37}, {"order": "spins opposed in all of the U–U pairs at 6.71 Å, half at 6.77 Å and all at 6.89 Å", "energy_meV_per_magnetic_atom": -36}, {"order": "spins opposed in none of the U–U pairs at 6.71 Å, all at 6.77 Å and all at 6.89 Å", "energy_meV_per_magnetic_atom": -11.6}, {"order": "spins opposed in none of the U–U pairs at 6.71 Å, all at 6.77 Å and none at 6.89 Å", "energy_meV_per_magnetic_atom": -8.8}, {"order": "parallel spins", "energy_meV_per_magnetic_atom": 0}]}, "structure": {"cell": {"a": 6.688, "b": 11.72, "c": 6.911, "beta": 108.96}, "sites": [["Li", "4g", 0, 0.1641, 0], ["U", "2c", 0, 0, 0.5], ["Hf", "4h", 0, 0.3346, 0.5], ["Se", "4i", 0.2732, 0, 0.2505], ["Se", "8j", 0.2427, 0.3213, 0.2538]], "relaxed_in": "r²SCAN", "starting_structure": "a calculated one from the Alexandria database"}, "ground_state": {"method": "r²SCAN", "program": "dft", "energy_above_hull_meV_per_atom": 45}, "notes_on_the_results": {"notes": ["By their coarse meshes of k-points, the list's energies can be several meV off.", "The magnetic order is undecided, since the lowest states are too close to rank with confidence. One of them has opposed spins and no net moment, and the values are for another.", "This is the lowest state found from seven collinear starts. The list's distances and energies, per U, are from rougher runs with fewer k-points, on the structure to which parallel spins first relaxed. With the two compared states relaxed and with the full k-points, the best other state lies 1.5 meV per U higher. The list leaves out further states, from −3.3 up.", "Parallel spins gain 43 meV per U by a distortion that changes the crystal's symmetry, to which an opposed order led, and the comparison allows for that. Much of that gain may come from another filling of the f orbitals, and not from the atoms' moves.", "The list is from before parallel spins gained 43 meV per U, so its differences hold much of that gain, and aren't couplings of the spins."]}}